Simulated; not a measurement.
{"formula": "Pt4Au", "space_group": "Immm", "property": "optical response and colour of a metal", "method": {"name": "r²SCAN", "program": "dft", "known_error": "In our tests on 21 metals, its reflectance near 633 nm missed the measured one by 4 percentage points in the median, but by 19 to 28 in copper, TiN and AuAl₂, and in an earlier test by 38 in VN."}, "notes": ["The spectrum is that of independent particles, without local fields or spin–orbit coupling. The free electrons' damping isn't calculated, but taken as 0.1 eV. The transitions between bands are smeared by 0.1 eV, and their lifetimes, which would smooth peaks and dips, are left out.", "A reflectance is a flat surface's at normal incidence, and the colour is that of its mirror reflection in daylight. They and ε are means over polarisations. The film is free-standing and has that mean ε, and the sunlight is AM1.5G. The sphere is far smaller than the wavelength, and a value for a range is a mean over photon energy.", "r²SCAN puts the filled d bands of Au too high, so any transitions from them begin too low, in a true metal by some tenths of an eV.", "The lowest plasmon is taken as the first energy at which ε₁ rises through zero with an ε₂ under 2, or under 5 if that zero is sharp."], "values": {"unscreened_plasma_energy_of_free_electrons_eV": 5.69, "least_unscreened_plasma_energy_over_polarisations_eV": 4.33, "polarisation_of_plasmon_and_onset": "along a", "lowest_plasmon_eV": null, "interband_onset_eV": null, "reflectance_percent": {"450 nm": 68, "550 nm": 74, "633 nm": 77, "650 nm": 77}, "permittivity_at_633_nm": {"ε1": -22, "ε2": 21}, "interband_ε2": {"0.5 eV": 197, "0.75 eV": 122, "1 eV": 62, "1.25 eV": 42, "1.5 eV": 31, "2 eV": 20, "3 eV": 11, "5 eV": 4.5}, "plasmonic_quality_−ε1/ε2_at_633_nm": 1.0, "colour_CIELAB": {"L*": 89, "a*": 0, "b*": 5, "C*": 5}, "sunlight_absorbed_by_an_opaque_piece_percent": 22, "daylight_through_a_10_nm_film_percent": 20, "width_of_hyperbolic_range_eV": 0.0, "absorption_of_a_small_sphere_in_water_um2_per_um3": {"400 to 700 nm": 13, "700 to 1350 nm": 2.1}, "mean_interband_ε2_from_800_to_2500_nm": 80}, "structure": {"cell": {"a": 2.817, "b": 3.948, "c": 14.116}, "sites": [["Pt", "4i", 0, 0, 0.2019], ["Pt", "4i", 0, 0, 0.3976], ["Au", "2a", 0, 0, 0]], "relaxed_in": "r²SCAN", "starting_structure": "a calculated one from the Alexandria database"}, "ground_state": {"method": "r²SCAN", "program": "dft", "energy_above_hull_meV_per_atom": 44, "magnetic_order": "none"}, "notes_on_the_results": {"notes": ["The free electrons' plasma energy is 5.69 eV (6.6 along a, 5.9 along b and 4.3 along c). The plasmon is given for light polarised along a, where the crystal conducts best. That polarisation's ε₁ first rises through zero at 5.85 eV, but with an ε₂ of 3.9 that is too damped to count as a plasmon. With such a loss a zero counts only if its width is under a fifth of its energy, and this one's width is 3.46 eV. That polarisation has no plasmon up to 24 eV.", "For light polarised along a, the ε₂ of the transitions between bands is already over 1 at 0.3 eV, the lowest energy that is looked at, so no onset is given.", "The absorption of a small sphere of it in water has no strong, clear peak between 0.5 and 5 eV, but rises to 105 μm² per μm³ by 5 eV. The sphere's plasmon needs ε₁ near −3.5 and a small ε₂.", "The remaining notes are on the crystal's structure and ground state.", "Another structure of this formula, one built by analogy with a form of Pt₄Ag, in space group R-3m, lies 18 meV per atom below the crystal."]}, "run_times": {"this_property": ["r²SCAN single point with independent-particle optics (5 atoms, 675 k-points, 94 bands, k·p interpolation between the k-points): 2.4 min on 4 vCPUs (Intel Xeon)."]}}